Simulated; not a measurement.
{"formula": "Hf3Ni4As4", "space_group": "I-42m", "property": "refractive index and optical absorption", "method": {"name": "r²SCAN by independent particles, moved to HSE06's gap, without excitons, local fields, phonons or spin–orbit coupling", "program": "dft", "known_error": "In our tests on 54 crystals with direct gaps over 1.2 eV, it missed the refractive index measured below the gap by 3% on average, while Abbe numbers were about a quarter too high, and absorption near the edge was often only half the measured."}, "notes": ["The onsets share the error of HSE06's gap. In our tests on eight compounds of Cr, Fe, Co or Ni without moments, HSE06's gap was always wider than the measured one, by 0.5 to 2.3 eV, about as much as it lay above plain r²SCAN's.", "Coordinates of k are in the reciprocal axes of the conventional cell."], "caution": "The crystal's structure or ground state is in some doubt; see the notes after the results.", "structure": {"cell": {"a": 5.755, "c": 11.381}, "sites": [["Hf", "2a", 0, 0, 0], ["Hf", "4d", 0, 0.5, 0.25], ["Ni", "8i", 0.2494, 0.2494, 0.375], ["As", "4c", 0, 0.5, 0], ["As", "4e", 0, 0, 0.2559]], "relaxed_in": "r²SCAN", "starting_structure": "a calculated one from the Open Quantum Materials Database"}, "values": {"refractive_index_at_long_wavelengths": 4.06, "electronic_permittivity": 16.5, "refractive_index_at_589_nm": 4.31, "refractive_index_at_589_nm_by_polarisation": {"across c": 4.35, "along c": 4.22}, "birefringence_at_long_wavelengths": 0.051, "birefringence_at_589_nm": 0.135, "abbe_number": null, "onset_of_direct_absorption_at_1_per_μm_eV": 1.21, "onset_above_band_gap_eV": 0.45, "onset_of_direct_absorption_at_10_per_μm_eV": 1.6, "direct_absorption_at_589_nm_per_μm": 31, "efficiency_of_an_ideal_solar_cell_0.5_μm_thick_by_direct_absorption_percent": 17.1}, "ground_state": {"method": "r²SCAN", "program": "dft", "energy_above_hull_meV_per_atom": 31, "magnetic_order": "none"}, "notes_on_the_results": {"notes": ["Every transition is moved up by 0.25 eV, which makes the least direct gap 1.18 eV, as in HSE06. The band gap in HSE06 is 0.76 eV, and without phonons nothing is absorbed between the two.", "The transition across r²SCAN's least direct gap, at a point near k = (0.1, 0.1, 0), is weak: its Kane energy 2|p|²/m is 0.26 eV, as a mean over polarisations (0.39 across c and 0.00 along c). The first transition at that point whose mean Kane energy is 1 eV or more lies 0.67 eV higher.", "The polarisations' onsets lie close together: their spread, from where one reaches 1 per μm to where all do, is 0.02 eV.", "Up to 8 eV, the mean ε₂, smoothed by 0.1 eV, has peaks of 17 at 2.9 eV and 16 at 3.9 eV.", "Light of 589 nm lies above the direct gap, so the index there is the real part of a complex one, which we haven't tested and which can change fast with the wavelength. The mean index doesn't rise from 656 nm to 486, where it is 4.71 and 4.45, so it has no Abbe number.", "Sunlight (AM1.5G) offers 57.2 mA/cm² above the band gap of 0.76 eV, of which a film 500 nm thick on a mirror, with no reflection at its front, absorbs 39.7 by direct transitions. With only the radiative loss of a perfect absorber with that gap, a film's efficiency would be 17.1%. With so indirect a gap a real film also absorbs with a phonon's help, as silicon does, and could be far more efficient.", "The remaining notes are on the crystal's structure and ground state.", "Another structure of this formula, one from OQMD in space group Pm, lies 25 meV per atom below the crystal.", "At its size, the gap in r²SCAN is typically 20 to 40% too narrow, by our tests, and can be under half the real one."]}, "run_times": {"this_property": ["HSE06 single point with band energies (11 atoms, 75 k-points, bands at 9 k-points): 42 s on 16 vCPUs (AMD EPYC).", "r²SCAN single point with independent-particle optics (11 atoms, 200 k-points, 100-point k-mesh for the optics, 179 bands, k·p interpolation between the k-points): 89 s on 4 vCPUs (AMD EPYC).", "r²SCAN single point with independent-particle optics (11 atoms, 200 k-points, 1 k-point for the optics, 51 empty bands): 45 s on 4 vCPUs (AMD EPYC).", "Together these used 20 vCPU-minutes."]}}